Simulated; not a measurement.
{"series": "Permittivity and gap: perovskite SrTiO₃ with 1 Sc for Ti in 8 formula units, made neutral, in the lowest arrangement found, stress-free", "what_changes": "what makes it neutral", "about": "These values are gathered from the members' own records, and the series may have further members that aren't given here. A pair of members is compared in the methods that have both. The methods disagree on it if two put it in opposite orders, each by more than any stated margin, and it's otherwise too close to tell if one is within that margin. Signs are counted likewise. A percentage is null where the mean size is within the margin. Agreement between methods doesn't show that they're right.", "quantities": [{"quantity": "1000 over the mean static permittivity", "methods_and_checks": ["DFT in VASP at 0 K, in small ordered cells, from structures that the learned potential PET-MAD proposed. Each functional has its own relaxations. A ferroelectric cell's permittivity is that of one frozen domain. So a dopant or strain that makes it more polar can lower it here, and yet raise it at room temperature, by bringing the Curie point nearer. No such permittivity has a check against measurements. Of the checks against measurements that bear on such cells, r²SCAN+rVV10 passed 2 and missed 3, as the members' records say. It missed the check of changes with doping and alloying. A doped cell is one arrangement in one shape of cell, either of which can decide the sign of a change. Undoped SrTiO₃ is slightly ferroelectric here in r²SCAN+rVV10 and PBEsol, but not in the LDA, so a change that undoes this can raise its permittivity. The real crystal isn't polar even when cold, because of its ions' quantum motion, which is left out here."], "members": [{"member": "1 F for O", "note": "By formal charges, its ions' shifts give a polarisation in µC/cm² of 11.5 in r²SCAN+rVV10, 13.3 in PBEsol and 7.8 in the LDA. Its own record lists a doubt.", "PBEsol": 3.8, "LDA": 3.4}, {"member": "1 Nb for Ti", "note": "As the cell repeats, its added Nb and Sc atoms form endless rows of sites under 4 Å apart. By formal charges, its ions' shifts give a polarisation in µC/cm² of 11.4 in r²SCAN+rVV10, 13.6 in PBEsol and 7.6 in the LDA. Its own record lists a doubt.", "PBEsol": 6.2}, {"member": "1 Ta for Ti", "note": "As the cell repeats, its added Ta and Sc atoms form endless rows of sites under 4 Å apart. Its own record lists a doubt.", "PBEsol": 6.2}, {"member": "1 interstitial H", "note": "By formal charges, its ions' shifts give a polarisation in µC/cm² of 11.4 in r²SCAN+rVV10, 11.6 in PBEsol and 8.2 in the LDA. Its own record lists a doubt.", "PBEsol": 4.0, "LDA": 6.8}]}, {"quantity": "the permittivity between fields of ±1 MV/cm along the most polarisable axis", "methods_and_checks": ["DFT in VASP at 0 K, in small ordered cells, from structures that the learned potential PET-MAD proposed. Each functional has its own relaxations. Of the checks against measurements that bear on such cells, r²SCAN+rVV10 passed none and missed 1, as the members' records say. A doped cell is one arrangement in one shape of cell, either of which can decide the sign of a change."], "members": [{"member": "1 F for O", "note": "The field switches it in r²SCAN+rVV10 and PBEsol. Its own record lists a doubt.", "PBEsol": 198.0, "LDA": 165.0}, {"member": "1 Nb for Ti", "note": "As the cell repeats, its added Nb and Sc atoms form endless rows of sites under 4 Å apart. The field switches it in r²SCAN+rVV10 and PBEsol. Its own record lists a doubt.", "PBEsol": 204.0, "LDA": 169.0}, {"member": "1 Ta for Ti", "note": "As the cell repeats, its added Ta and Sc atoms form endless rows of sites under 4 Å apart. The field switches it in r²SCAN+rVV10 and PBEsol. Its own record lists a doubt.", "PBEsol": 179.0}, {"member": "1 interstitial H", "note": "The field switches it in PBEsol. Its own record lists a doubt.", "PBEsol": 147.0, "LDA": 124.0}]}, {"quantity": "the gap, in eV", "methods_and_checks": ["DFT in VASP at 0 K, in small ordered cells, from structures that the learned potential PET-MAD proposed. Each functional has its own relaxations, but for the hybrids and any G₀W₀, which are on the r²SCAN+rVV10 structures. Of the checks against measurements that bear on such cells, HSE06 passed 1 and missed none, as the members' records say. A doped cell is one arrangement in one shape of cell, either of which can decide the sign of a change."], "members": [{"member": "1 F for O", "note": "Its own record lists a doubt.", "PBEsol": 1.98, "LDA": 1.9, "HSE06": 3.46, "dielectric-dependent hybrid": 3.52}, {"member": "1 Nb for Ti", "note": "As the cell repeats, its added Nb and Sc atoms form endless rows of sites under 4 Å apart. Its own record lists a doubt.", "PBEsol": 1.91, "LDA": 1.79, "HSE06": 3.32, "dielectric-dependent hybrid": 3.37}, {"member": "1 Ta for Ti", "note": "As the cell repeats, its added Ta and Sc atoms form endless rows of sites under 4 Å apart. Its own record lists a doubt.", "PBEsol": 1.98, "LDA": 1.89, "HSE06": 3.44, "dielectric-dependent hybrid": 3.51}, {"member": "1 interstitial H", "note": "Its own record lists a doubt.", "PBEsol": 1.98, "LDA": 1.95, "HSE06": 3.47, "dielectric-dependent hybrid": 3.54}], "agreement": {"margin": 0.02, "all methods": {"on_each_member's_sign": {"agree": 4, "disagree": 0}, "on_each_pair's_order": {"agree": 3, "disagree": 0, "too_close_to_tell": 3}}}}]}